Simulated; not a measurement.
{"formula": "La2MgHfO6", "space_group": "R-3", "property": "spin–orbit splittings at the band edges", "method": {"name": "r²SCAN with spin–orbit coupling", "program": "dft", "known_error": "In our tests on 11 semiconductors with no atom heavier than tellurium, r²SCAN's split-off energies were typically 5% under the measured ones (in Carrier and Wei, arXiv:cond-mat/0403409), while its gaps are usually too narrow, and its spin splittings have had only one test against measurement (Sakano et al., arXiv:1205.3005)."}, "notes": ["The bands, and so the gap, were made self-consistent with spin–orbit coupling, with no atom moved.", "The crystal has an inversion, which with time reversal keeps every level twofold, so no band's spins are split.", "Coordinates of k are in the reciprocal axes of the conventional cell.", "The remaining notes are on the crystal's structure and ground state.", "The gap in r²SCAN is typically 20 to 30% too narrow, by our tests."], "values": {"r²SCAN_gap_without_the_coupling_eV": 4.85, "r²SCAN_gap_with_the_coupling_eV": 4.84, "valence_top_at": "Γ", "conduction_bottom_at": "zone-boundary point k = (0.5, 0, 0.5)", "valence_spin_splitting_meV": 0, "valence_spin_splitting_coefficient_α_eV_Å": 0, "conduction_spin_splitting_meV": 0, "conduction_spin_splitting_coefficient_α_eV_Å": 0}, "structure": {"cell": {"a": 5.732, "c": 13.78}, "sites": [["La", "6c", 0, 0, 0.2481], ["Mg", "3a", 0, 0, 0], ["Hf", "3b", 0, 0, 0.5], ["O", "18f", 0.0008, 0.4145, 0.2498]], "relaxed_in": "r²SCAN", "starting_structure": "a calculated one from the Alexandria database"}, "ground_state": {"method": "r²SCAN", "program": "dft", "energy_above_hull_meV_per_atom": 18, "magnetic_order": "none"}, "notes_on_the_results": {"notes": ["Without the coupling, neither edge is a threefold level that lies clear of the other bands, so no split-off energy is given.", "The remaining notes are on the crystal's structure and ground state.", "The crystal lies 18 meV per atom above another structure of this formula, one from Alexandria in space group P2_1/c."]}, "run_times": {"this_property": ["r²SCAN+SOC single point with band energies (10 atoms, 4×4×4 k-mesh, with a search for the band edges over many further k-points): 7 s on 16 vCPUs (AMD EPYC)."]}}